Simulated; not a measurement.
{"formula": "KCoRhF6", "space_group": "P312", "property": "effective masses", "method": {"name": "r²SCAN+U without spin–orbit coupling or phonons, as the bare bands' conductivity masses, averaged over each edge's carriers at 300 K", "program": "The DFT code and BoltzTraP2 26.3.1"}, "notes": ["A carrier's mass is the harmonic mean over directions.", "The distance to the next band is the least at one k-point, among the states within 0.1 eV of the edge.", "A density-of-states mass is that of one band with both spins which would hold as many carriers.", "The moments are held in their order, which a real crystal may have lost at 300 K. Another order, even of nearly the same energy, can halve or double a heavy mass.", "Values are capped at 50 mₑ. A heavier mass is only rough, and the interpolation's noise can make it far too light.", "These masses can depend strongly on the U, and with the same U two codes differed by a quarter in one of our tests. Real carriers in such a crystal may hop as small polarons, which are left out.", "Coordinates of k are in the reciprocal axes of the conventional cell.", "The remaining notes are on the crystal's structure and ground state.", "In our tests on five chlorides and bromides, the gap in r²SCAN with a U was up to 1.5 eV too narrow. We have tested no fluoride, whose gap may be several eV too narrow.", "r²SCAN+U can choose the wrong magnetic order, or give one to a crystal that really has none."], "caution": "Some of these results are doubtful; see the notes after them.", "structure": {"cell": {"a": 5.34, "c": 5.746}, "sites": [["K", "1a", 0, 0, 0], ["Co", "1d", "1/3", "2/3", 0.5], ["Rh", "1f", "2/3", "1/3", 0.5], ["F", "6l", 0.3637, 0.0094, 0.686]], "relaxed_in": "r²SCAN+U (U = 2.3 eV on Co)", "starting_structure": "a calculated one from the Alexandria database"}, "values": {"electron_mass_mₑ": 14, "electron_masses_by_direction_mₑ": {"in the ab plane": 12, "along c": 17}, "electron_density_of_states_mass_mₑ": 14, "effective_density_of_conduction_states_at_300_K_per_cm3": 1.3e+21, "conduction_bottom_at": "near k = (0.66, −0.32, 0.31)", "distance_to_the_next_conduction_band_of_its_spin_eV": 0.0, "distance_to_the_conduction_bottom_of_the_other_spin_eV": 0.02, "hole_mass_mₑ": 40, "hole_masses_by_direction_mₑ": {"in the ab plane": 29, "along c": "over 50"}, "hole_density_of_states_mass_mₑ": 28, "effective_density_of_valence_states_at_300_K_per_cm3": 3.7e+21, "valence_top_at": "near k = (0.66, −0.32, 0.31)", "distance_to_the_next_valence_band_of_its_spin_eV": 0.0, "distance_to_the_valence_top_of_the_other_spin_eV": 0.03}, "ground_state": {"method": "r²SCAN+U", "program": "dft", "energy_above_hull_meV_per_atom": 6, "magnetic_order": "ferromagnetic", "kind_of_order_is_decided_in_this_method": false}, "notes_on_the_results": {"notes": ["Holes, whose edge lies at a point near k = (0.66, −0.32, 0.31): 29.0 mₑ in the ab plane and 180 along c, with a harmonic mean of 40.2. Their density-of-states mass, that of one band with both spins which would hold as many carriers as all their valleys do, is 27.9 mₑ. At the edge's own wavevector, the next band of its spin lies 0.08 eV lower. Among the states within 0.1 eV of the edge, that vertical distance falls to zero. The other spin's edge lies about 0.03 eV lower.", "The remaining notes are on the crystal's structure and ground state.", "The magnetic order is undecided, since the lowest states are too close to rank with confidence."], "on_the_method": {"known_error": "We have no test on magnets or on bands as narrow as its electrons' and holes', whose masses depend strongly on the functional and the U, and whose real carriers often hop as small polarons."}}, "run_times": {"this_property": ["r²SCAN+U single point with band energies, 4 runs (9 atoms, 392 k-points, spin-polarised): from 21 s (bands at 101 k-points) to 52 s (bands at 320 k-points) on 16 vCPUs (Intel Xeon), summing to 2.4 min.", "r²SCAN+U single point with band energies (9 atoms, 392 k-points, bands at 2 k-points, spin-polarised): 41 s on 4 vCPUs (Intel Xeon).", "BoltzTraP2, band interpolation and Boltzmann transport (9 atoms, 10 bands, 128 irreducible k-points): 7 s on 4 vCPUs (AMD EPYC).", "Together these used 41 vCPU-minutes."]}}